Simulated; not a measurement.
{"formula": "Cs2Ca3(SO4)4", "space_group": "P2_1/c", "property": "band gap", "method": {"name": "HSE06, without phonons or spin–orbit coupling, but for the values that name the coupling", "program": "dft"}, "notes": ["Coordinates of k are in the reciprocal axes of the conventional cell."], "structure": {"cell": {"a": 9.939, "b": 9.372, "c": 9.903, "beta": 118.91}, "sites": [["Cs", "4e", 0.3377, 0.1671, 0.4394], ["Ca", "2a", 0, 0, 0], ["Ca", "4e", 0.2444, 0.6283, 0.2422], ["S", "4e", 0.0253, 0.6633, 0.8295], ["S", "4e", 0.393, 0.5603, 0.6467], ["O", "4e", 0.0086, 0.683, 0.3533], ["O", "4e", 0.0771, 0.6574, 0.7108], ["O", "4e", 0.124, 0.0906, 0.7301], ["O", "4e", 0.1408, 0.5968, 0.9736], ["O", "4e", 0.2661, 0.0447, 0.1006], ["O", "4e", 0.3783, 0.6725, 0.7436], ["O", "4e", 0.3867, 0.6253, 0.5079], ["O", "4e", 0.4579, 0.5116, 0.2592]], "relaxed_in": "r²SCAN", "starting_structure": "a measured one from the Crystallography Open Database"}, "values": {"band_gap_eV": 7.21, "gap_type": "direct", "valence_top_at": "Γ", "conduction_bottom_at": "Γ", "least_direct_gap_eV": 7.21, "band_gap_with_spin_orbit_eV": 7.21}, "ground_state": {"method": "r²SCAN", "program": "dft", "energy_above_hull_meV_per_atom": 12, "band_gap_eV": 6.11, "magnetic_order": "none"}, "notes_on_the_results": {"notes": ["The valence bands are as high at a point near k = (0.2, 0, −0.35), to within 0.01 eV.", "Spin–orbit coupling doesn't change the gap in r²SCAN on this structure, and so is taken not to change HSE06's."], "on_the_method": {"known_error": "In our tests on 19 crystals other than halides to which it gave over 6 eV, HSE06 missed the measured gap, mostly an edge of absorption, by 0.65 eV on average, and was usually too narrow."}}, "run_times": {"this_property": ["HSE06 single point with band energies (50 atoms, 8 k-points, bands at 5 k-points): 39 s on 32 vCPUs (AMD EPYC).", "r²SCAN+SOC single point with band energies (50 atoms, 16 k-points, with a search for the band edges over many further k-points): 95 s on 16 vCPUs (Intel Xeon).", "Together these used 46 vCPU-minutes.", "Of these, the runs added for a study of the band edges with spin–orbit coupling (methods run: r²SCAN+SOC) used 25 vCPU-minutes.", "A calculation may also rest on runs that weren't added for it."]}}